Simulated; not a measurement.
{"formula": "Rb3BaMg2F9", "space_group": "P-3m1", "property": "Bader charges", "method": {"name": "r²SCAN, with Bader's analysis of the density", "program": "our DFT code", "known_error": "In our tests on over 100 crystals, our DFT code's and VASP's mean charges of an element differed by 0.01 e in the median, and by about 0.3 e at most, in perchlorates, where our DFT code's match a calculation with all the electrons."}, "notes": ["A Bader charge is not an oxidation state: in a salt it's usually smaller, and in an alloy it also counts how the atoms share the space.", "Our own script averages the atoms' charges, and gives any maximum of the density on a bond between two like atoms of a non-metal or metalloid to those atoms.", "The remaining notes are on the crystal's structure and ground state.", "The gap of a halide in r²SCAN is typically 25 to 35% too narrow, by our tests."], "structure": {"cell": {"a": 5.989, "c": 8.016}, "sites": [["Rb", "1a", 0, 0, 0], ["Rb", "2d", "1/3", "2/3", 0.2843], ["Ba", "1b", 0, 0, 0.5], ["Mg", "2d", "1/3", "2/3", 0.8561], ["F", "3e", 0.5, 0, 0], ["F", "6i", 0.1793, 0.8207, 0.7131]], "relaxed_in": "r²SCAN", "starting_structure": "a calculated one from the Alexandria database"}, "values": {"mean_charges_e": {"Rb": 0.9, "Ba": 1.69, "Mg": 1.79, "F": -0.89}, "mean_basin_volumes_Å3": {"Rb": 24.6, "Ba": 24.2, "Mg": 4.6, "F": 15.7}}, "ground_state": {"method": "r²SCAN", "program": "our DFT code", "energy_above_hull_meV_per_atom": 60, "magnetic_order": "none"}, "run_times": {"this_property": ["Our DFT code, r²SCAN single point with Bader charges (15 atoms, 240 k-points): 23 s on 4 vCPUs (Intel Xeon)."]}}